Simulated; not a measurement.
{"formula": "Zr5AgSn3", "space_group": "P6_3/mcm", "property": "plasma frequency and Fermi velocity", "method": {"name": "r²SCAN", "program": "The DFT code and BoltzTraP2 26.3.1", "known_error": "In our tests on 28 metals, its plasma frequencies missed the measured ones by 13% in the median and were mostly too high, most of all in the magnets Fe and FeSn, at 1.7 and 2.6 times the measured."}, "notes": ["BoltzTraP2 interpolated the bands from 5632 irreducible k-points. The sums over the Fermi surface are at 300 K, without spin–orbit coupling. The plasma frequency is Drude's, unscreened. All electrons are taken to have one mean free path λ, which isn't calculated. Correlations that make electrons heavier are left out."], "structure": {"cell": {"a": 8.735, "c": 5.925}, "sites": [["Zr", "4d", "1/3", "2/3", 0], ["Zr", "6g", 0.2843, 0, 0.25], ["Ag", "2b", 0, 0, 0], ["Sn", "6g", 0.6235, 0, 0.25]], "relaxed_in": "r²SCAN", "starting_structure": "a calculated one from the Materials Cloud three-dimensional crystals database, as copied in the data set Massive Atomic Diversity"}, "values": {"plasma_frequency_eV": 2.53, "rms_fermi_velocity_1e5_m_per_s": 2.75, "resistivity_times_mean_free_path_1e-16_ohm_m2": 23.5, "lowest_plasma_frequency_eV": 1.52, "highest_plasma_frequency_eV": 3.82, "resistivity_times_mean_free_path_along_best_axis_1e-16_ohm_m2": 11.2, "resistivity_times_mean_free_path_along_worst_axis_1e-16_ohm_m2": 52.3}, "ground_state": {"method": "r²SCAN", "program": "dft", "energy_above_hull_meV_per_atom": 13, "magnetic_order": "none"}, "notes_on_the_results": {"notes": ["The plasma frequency is 1.52 eV in the ab plane and 3.82 along c, with a root mean square of 2.53.", "The resistivity times λ is 52.3 × 10⁻¹⁶ Ω m² in the ab plane and 11.2 along c, with a harmonic mean of 23.5."]}, "run_times": {"this_property": ["r²SCAN single point with band energies, 18 runs (18 atoms, 175 k-points): from 8 s (bands at 30 k-points) to 2.2 min (bands at 1,126 k-points) on 16 vCPUs (AMD EPYC), summing to 18 min.", "BoltzTraP2, band interpolation and Boltzmann transport, 6 runs (18 atoms, 10 bands): from 3 s (30 irreducible k-points) to 39 s (2,093 irreducible k-points) on 4 vCPUs (Intel Xeon), summing to 60 s.", "BoltzTraP2, band interpolation and Boltzmann transport (18 atoms, 10 bands, 5,632 irreducible k-points): 3.3 min on 32 vCPUs (Intel Xeon).", "Together these used 6.6 vCPU-hours."]}}